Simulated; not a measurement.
{"formula": "K3Ca2UO6", "space_group": "C2/m", "property": "magnetic ground state among collinear orders", "method": {"name": "r²SCAN+U (U = 1 eV on uranium)", "program": "dft", "known_error": "On oxides and halides of Ce and uranium we have tested it on only two measured magnets, which are too few to give its error."}, "notes": ["The moments are spins alone, and a site's is that within a sphere whose radius is about 0.4 of its atom's shortest bond.", "The values with spin–orbit coupling rest on a further run, with no atom moved and the spins started along c. All the others leave it out. A small change in an actinide's spin doesn't show that the coupling matters little.", "The moments on uranium are the spins alone, without the orbital moment, which opposes the spin and is usually as large or larger. The real moments on uranium, and their order, may be quite different, or they may vanish.", "In our tests on UO₂, CeO₂ and CeF₃, the gap in r²SCAN+U was about 1 to 3 eV too narrow (against the measured gaps in Chen and Kaltsoyannis, J. Phys. Chem. C 126, 11426, 2022; Lukens et al., Chemical Science, 2023; and Itoh et al., Journal of Luminescence, 2009).", "With spin–orbit coupling a gap in r²SCAN+U is usually too narrow, so it needn't be nearer the real one than the gap without."], "caution": "Some of these results are doubtful; see the notes after them.", "structure": {"cell": {"a": 6.022, "b": 10.425, "c": 6.484, "beta": 108.01}, "sites": [["K", "2a", 0, 0, 0], ["K", "4g", 0, 0.3275, 0], ["Ca", "4h", 0, 0.1664, 0.5], ["U", "2d", 0, 0.5, 0.5], ["O", "4i", 0.2578, 0, 0.6895], ["O", "8j", 0.2163, 0.3468, 0.689]], "relaxed_in": "r²SCAN+U (U = 1 eV on uranium)", "starting_structure": "a calculated one from the Alexandria database"}, "values": {"magnetic_order": "ferromagnetic", "kind_of_order_is_decided_in_this_method": false, "net_moment_μB_per_formula_unit": 1.0, "magnetisation_T": 0.06, "site_moments_μB": {"U": 0.91}, "with_spin_orbit": {"sizes_of_spin_moments_μB": {"U": 0.84}, "net_spin_moment_μB_per_formula_unit": 0.94}, "without_it_on_the_same_k_points": {"sizes_of_spin_moments_μB": {"U": 0.91}, "net_spin_moment_μB_per_formula_unit": 1.0}, "list_of_orders": [{"order": "spins opposed in none of the U–U pairs at 6.02 Å, all at 6.48 Å and all at 7.36 Å", "energy_meV_per_magnetic_atom": 0.0}, {"order": "parallel spins", "energy_meV_per_magnetic_atom": 0}, {"order": "spins opposed in 2/3 of the U–U pairs at 6.02 Å, all at 6.48 Å and all at 7.36 Å", "energy_meV_per_magnetic_atom": 0.2}, {"order": "spins opposed in 2/3 of the U–U pairs at 6.02 Å, none at 6.48 Å and all at 7.36 Å", "energy_meV_per_magnetic_atom": 0.2}]}, "ground_state": {"method": "r²SCAN+U", "program": "dft", "energy_above_hull_meV_per_atom": 0}, "notes_on_the_results": {"notes": ["By their coarse meshes of k-points, the list's energies can be several meV off.", "The lowest orders that were compared lie within 1 meV per magnetic atom of each other, so in this method the crystal would order only below about 10 K, if at all, unless other pairs of spins couple more strongly.", "The magnetic order is undecided, since the lowest states are too close to rank with confidence. One of them has opposed spins and no net moment, and the values are for another.", "This is the lowest state found from seven collinear starts. The list's distances and energies, per U, are from rougher runs with fewer k-points, on the structure relaxed from parallel spins. With the full k-points, and relaxed only where that promised a gain, the best other state lies within 0.1 meV per U of it. The list leaves out further states, from +0.2 up.", "The electrons with a U may settle in several states, and this is the lowest that a search found in this cell."]}}